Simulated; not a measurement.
{"formula": "LaCu2AlS4", "space_group": "I222", "property": "electric field gradients and quadrupole couplings", "method": {"name": "r²SCAN", "program": "dft", "known_error": "In our tests on 74 crystals, 83 quadrupole couplings of various elements lay typically 10% from the measured ones, and within 25% four times in five, though small ones can be far off."}, "notes": ["The gradients are for atoms at rest. Vzz is the tensor's principal value of largest size. A coupling is the size of eQVzz/h, for the isotope's tabulated quadrupole moment Q (Stone, IAEA, INDC(NDS)-0833, 2021).", "The remaining notes are on the crystal's structure and ground state.", "r²SCAN puts Cu's and Ag's filled d levels too high, so such a compound's gap is typically 0.6 to 1.1 eV too narrow, and can close."], "structure": {"cell": {"a": 6.307, "b": 6.649, "c": 7.507}, "sites": [["La", "2a", 0, 0, 0], ["Cu", "4j", 0, 0.5, 0.1818], ["Al", "2c", 0, 0, 0.5], ["S", "8k", 0.2088, 0.1925, 0.3276]], "relaxed_in": "r²SCAN", "starting_structure": "a calculated one from the Alexandria database"}, "values": {"sites": {"La": {"Vzz_1e21_V_per_m2": 3.77, "asymmetry": 0.51, "isotope": "139La", "quadrupole_coupling_size_MHz": 18.8, "highest_NQR_line_MHz": 3.92}, "Cu": {"Vzz_1e21_V_per_m2": -7.71, "asymmetry": 0.59, "Vzz_axis": "towards a neighbouring S", "isotope": "63Cu", "quadrupole_coupling_size_MHz": 41.0, "highest_NQR_line_MHz": 21.7}, "Al": {"Vzz_1e21_V_per_m2": 0.132, "asymmetry": 0.58, "isotope": "27Al", "quadrupole_coupling_size_MHz": 0.469, "highest_NQR_line_MHz": 0.133}, "S": {"Vzz_1e21_V_per_m2": -3.22, "asymmetry": 0.67, "isotope": "33S", "quadrupole_coupling_size_MHz": 5.4, "highest_NQR_line_MHz": 2.9}}}, "ground_state": {"method": "r²SCAN", "program": "dft", "energy_above_hull_meV_per_atom": 78, "magnetic_order": "none"}, "notes_on_the_results": {"notes": ["By Löwdin's projections, Cu's d orbitals hold 9.79 electrons, and dxy + dx²−y² − (dxz + dyz)/2 − dz² is +0.10, with z along the axis of Vzz. These counts move charge from anions to cations, so they compare only between sites with like neighbours, and to about 0.03 electron. A positive imbalance makes Vzz more positive, but uneven p orbitals, which aren't counted, often outweigh it."]}, "run_times": {"this_property": ["r²SCAN single point with electric field gradients (8 atoms, 256 k-points): 18 s on 4 vCPUs (AMD EPYC).", "r²SCAN single point (8 atoms, 256 k-points): 15 s on 4 vCPUs (AMD EPYC).", "Together these used 2.2 vCPU-minutes."]}}